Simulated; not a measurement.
{"formula": "La3ZnN", "space_group": "R-3c", "property": "Bader charges", "method": {"name": "r²SCAN+rVV10, with Bader's analysis of the density", "program": "our DFT code", "known_error": "In our tests on over 100 crystals, our DFT code's and VASP's mean charges of an element differed by 0.01 e in the median, and by about 0.3 e at most, in perchlorates, where our DFT code's match a calculation with all the electrons."}, "notes": ["A Bader charge is not an oxidation state: in a salt it's usually smaller, and in an alloy it also counts how the atoms share the space.", "Our own script averages the atoms' charges, and gives any maximum of the density on a bond between two like atoms of a non-metal or metalloid to those atoms.", "Electrons between the atoms, as in an electride, count as an atom's unless the density has a maximum there."], "values": {"mean_charges_e": {"La": 1.19, "Zn": -1.75, "N": -1.84}, "mean_basin_volumes_Å3": {"La": 25.8, "Zn": 35.1, "N": 15.1}}, "structure": {"cell": {"a": 7.103, "c": 17.505}, "sites": [["La", "18e", 0.4289, 0, 0.25], ["Zn", "6a", 0, 0, 0.25], ["N", "6b", 0, 0, 0]], "relaxed_in": "r²SCAN+rVV10", "starting_structure": "a calculated one from the Alexandria database"}, "ground_state": {"method": "r²SCAN+rVV10", "program": "our DFT code", "energy_above_hull_meV_per_atom": 0, "magnetic_order": "none"}, "run_times": {"this_property": ["Our DFT code, r²SCAN+rVV10 single point with Bader charges (10 atoms, 7×7×7 k-mesh): 32 s on 4 vCPUs (AMD EPYC)."]}}